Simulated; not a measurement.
{"formula": "Mn2CrO5", "space_group": "P2/c", "property": "Bader charges", "method": {"name": "r²SCAN+U (U = 1.7 eV on Mn and 1 eV on Cr), with Bader's analysis of the density", "program": "our DFT code", "known_error": "In our tests on over 100 crystals, our DFT code's and VASP's mean charges of an element differed by 0.01 e in the median, and by about 0.3 e at most, in perchlorates, where our DFT code's match a calculation with all the electrons."}, "notes": ["Sites are numbered by element in the order of the structure's list, and are given only where an element's atoms differ by 0.05 e or more.", "A Bader charge is not an oxidation state: in a salt it's usually smaller, and in an alloy it also counts how the atoms share the space.", "Our own script averages the atoms' charges, and gives any maximum of the density on a bond between two like atoms of a non-metal or metalloid to those atoms.", "The remaining notes are on the crystal's structure and ground state.", "In our tests on oxides, the gap in r²SCAN with a U missed measured ones by 0.5 eV on average, and was about as often too wide as too narrow.", "r²SCAN+U can choose the wrong magnetic order, or give one to a crystal that really has none."], "caution": "The crystal's structure or ground state is in some doubt; see the notes after the results.", "structure": {"cell": {"a": 6.985, "b": 4.961, "c": 9.827, "beta": 110.12}, "sites": [["Mn", "4g", 0.1504, 0.2308, 0.3867], ["Mn", "4g", 0.3388, 0.2359, 0.1282], ["Cr", "4g", 0.2528, 0.2719, 0.7538], ["O", "2e", 0, 0.524, 0.25], ["O", "2f", 0.5, 0.9273, 0.25], ["O", "4g", 0.1159, 0.0597, 0.1576], ["O", "4g", 0.2214, 0.4372, 0.5688], ["O", "4g", 0.2883, 0.096, 0.9441], ["O", "4g", 0.3861, 0.3794, 0.328]], "relaxed_in": "r²SCAN+U (U = 1.7 eV on Mn and 1 eV on Cr)", "starting_structure": "a calculated one from the Open Quantum Materials Database"}, "values": {"mean_charges_e": {"Mn": 1.92, "Cr": 1.91, "O": -1.15}, "charges_of_unlike_sites_e": {"Mn1": 1.86, "Mn2": 1.98, "O1": -1.2, "O2": -1.18, "O3": -1.17, "O4": -1.12, "O5": -1.12, "O6": -1.15}, "mean_basin_volumes_Å3": {"Mn": 7.4, "Cr": 7.7, "O": 11.5}}, "ground_state": {"method": "r²SCAN+U", "program": "our DFT code", "energy_above_hull_meV_per_atom": 42, "magnetic_order": "ferromagnetic"}, "notes_on_the_results": {"notes": ["The remaining notes are on the crystal's structure and ground state.", "The crystal's relaxation began in space group C2/c with 16 atoms in the primitive cell, and didn't keep that symmetry.", "The gap depends on the magnetic order: on the k-points of the final runs in r²SCAN+U, an order with opposed spins at +10.2 meV per Mn or Cr atom has a gap about 0.5 eV wider than the given order's."]}, "run_times": {"this_property": ["Our DFT code, r²SCAN+U single point with Bader charges (64 atoms, 144 k-points, spin-polarised): 4.3 min on 32 vCPUs (AMD EPYC)."]}}